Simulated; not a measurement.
{"title": "the first reaction of H• near the Si–Si back bond of (*Si)(*SiH)SiH₂, on Si(110), with one H on each top Si atom (after 1 H₂)", "sort": "an etchant's first reaction at a bond", "process": "chemical etching, by neutral molecules or atoms in a vacuum, with no ions, light or solvent", "equation": "the surface + H(g) → H (on the site's own Si49), with the surface's Si46–Si49 (the named bond) parted", "notation": "A star marks an atom that is bound to the rest of the solid, a dot a dangling bond, and (g) one molecule or atom in the gas.", "surface": "Si(110), with one H on each top Si atom. The surface had already been through (*Si)(*SiH)₂SiH + H₂(g) → (*Si)(*SiH)SiH₂ + *SiH₂. Each earlier step gave the lowest such product that a search found, whatever its barrier.", "molecules": ["H, hydrogen atom"], "method": {"slab": "The slab was cut from the bulk crystal, with 5 atomic layers and an H-capped back. The lowest layer and its H are held. For this record DFT relaxed all but the 24 held atoms of the slab's 86 (Si₆₀H₂₆), in a periodic cell of 11.53 by 10.87 Å at 90° (1.25 nm²) that is 25 Å high. The cell's sides and the held atoms' places were set beforehand, with our DFT code, another plane-wave PAW code.", "dft": "Plane-wave PAW DFT in VASP 6.6.1, with a cutoff of 500 eV, a 2×2 mesh of k-points shifted from Γ by 0.5 and 0.5 of a step, Gaussian smearing of 0.01 eV and a dipole correction. Each gas is one molecule in a box, at the same cutoff. The PAW datasets are VASP's H_GW and Si, whose projectors are applied in real space on slabs. Structures were converged on r²SCAN+rVV10's own forces, to 0.03 eV/Å unless a doubt says otherwise, by our optimiser, in which a learned potential only chooses the next point. Each energy is then a single point from a fresh start, with its total moment held at a whole number. Where a closed shell on a slab had orbitals that polarise easily, or a narrow gap, a start with opposed moments was tried too, and a triplet if that won, if the gap was narrow or, in r²SCAN+rVV10, if one atom had filled and empty levels close together. A molecule with a small gap was tried at other total moments. Other methods began from r²SCAN+rVV10's moments, and on a slab kept an open shell's total. The lowest state is given, and that search can miss a lower one. The values in HSE06-D3(BJ), rev-vdW-DF2 and RPBE are such single points on r²SCAN+rVV10's structures, and not those methods' own minima or saddles. RPBE has no dispersion term, so can put a state that dispersion binds, as it does a large adsorbed molecule, far too high. Short launches in RPBE start each run, seed its spins, and print the charges of r²SCAN+rVV10's orbitals, which they then hold still. Their energies and forces, of which VASP can warn, aren't used. HSE06's exact exchange is on VASP's coarser grid (PRECFOCK = Fast), which by an estimate puts about 1% of such cases off by 0.02 to 0.05 eV, or over 10% of a small value.", "search": "Paths were searched with the potential PET-MAD (PET-MAD-S 1.6, learned from r²SCAN without spin), with D3(BJ) added. From 2 choices of reacting atoms it relaxed 80 poses with the bonds half made, tried to climb from 12 of them to saddles, and drove the bonds from 10 other starts, and found 5 paths, repeats included. The choices were of these sorts: at the reacting atom; at its neighbour. One of the lowest paths was then tried in DFT. A lower path, or another reaction altogether, may exist. Any barrier between the gas and the path's start wasn't searched for in DFT. Beside those counts, a second search from 31 new starts, with another learned potential, offered DFT no further path. Paths that begin after some other reaction were refused.", "zero_point_terms": "They are harmonic, from the vibrations of 7 atoms at and around the reacting bonds, with all the others held. DFT's are from central differences of 0.03 Å, which soften the turning of an X–H, so that a free H₂'s or HF's reads up to about 200i cm⁻¹. "}, "known_errors": ["For five abstractions of H from silanes and germane by H or Br atoms in the gas, whose measured activation energies are 0.03 to 0.22 eV, r²SCAN+rVV10 and HSE06-D3(BJ) gave no barrier, and CCSD(T) on r²SCAN+rVV10's paths was 67% too low, so all missed our mark. The highest step of one atom's removal didn't predict the measured activation energies of eight whole etches of Si and SiO₂, and missed our mark. Three of those, all by halogens or their atoms, had a stage for which no path to a stable product was found, and the other five were off by 0.8 eV on average (about 80%). These checks, and any counts of repeated searches, are from calculations in our DFT code, another code. The quickest 26 of 28 steps that were searched afresh in both codes had the same sort of outcome, though in one a search found only a part of the path. Their r²SCAN+rVV10 barriers and other energies differed by a mean 0.018 eV (under 2%), and by at most 0.05 eV but for two reaction energies (0.13 and 0.28 eV), whose searches probably found different products. The other 2 weren't compared.", "In a random 44 steps with a whole barrier, a harder search from another seed moved that by a mean 0.04 eV (3%), and lowered no highest saddle by over 0.05 eV, but in two it found only a barrier 0.3 or 0.5 eV (5 or 48%) higher. Of eight with a partial or stray path, it lowered one by 1.05 eV (75% of those barriers' mean). Of 11 with no barrier, it gave a saddle in one. ", "Energies are electronic ones, extrapolated to no smearing, with no zero-point, thermal or entropy terms and no spin–orbit coupling. They hold for this slab and coverage, and the slab's size wasn't varied for this case.", "A surface that earlier steps prepared may not be in its lowest form. ", "Only this bond was searched, so the etchant may react more easily at another. ", "An earlier step can leave the site far uphill, by up to 4 eV on diamond and SiC and about 1 eV on H-ended (110) faces of Si and Ge. The next step can relieve that strain, which may then be half or more of its reaction energy."], "doubts": ["Semilocal DFT spreads an unpaired electron too widely, which usually lowers a radical's barriers, and can remove them.", "Some of these results are doubtful; see the notes after them."], "reacting_bonds": {"mechanism_searched": "A search for the cleavage of just this bond found no path from the whole etchant and surface. So this one asked only for the radical's binding to either of its atoms, and the equation tells what followed. A further try then did find a path for that cleavage, which has a record of its own.", "how_the_search_began": "at the reacting atom", "bonds_to_form": ["Si49–H87"]}, "outcome": "No barrier was found along this path. DFT followed it downhill to the reacted state. It starts 0.07 eV below the reactants apart, with the gas's nearest atom 2.7 Å from one of the surface's.", "values": [{"quantity": "barrier from the path's start to its end", "definition": "No saddle was found, in r²SCAN+rVV10. The other methods didn't test that.", "eV": {"r²SCAN+rVV10": 0.0}}, {"quantity": "reaction energy", "definition": "The energy of the path's end less that of the reactants apart. It's negative where the step releases energy. The product is the minimum in which this path ends, and may not be the lowest.", "eV": {"r²SCAN+rVV10": -1.49, "HSE06-D3(BJ)": -1.37, "rev-vdW-DF2": -1.56, "RPBE": -1.58}, "agreement": "The slab's 3 methods with dispersion agree on the sign, and span 0.19 eV, or 13% of r²SCAN+rVV10's value. RPBE, without dispersion, has the same sign as r²SCAN+rVV10.", "zero_point_term_to_add_eV": {"r²SCAN+rVV10": 0.19}}], "states": {"about": "All of these are r²SCAN+rVV10's, unless a key names another method. An atom's number is its place in the cell, and a bonded neighbour is any atom within about 1.3 times the sum of the covalent radii, which at a saddle can be a mere contact. Energies count from the surface before the step, with any arriving gas far away. Stiff vibrations are the harmonic ones above 1300 cm⁻¹, of the atoms around the reacting bonds alone. An atom's moment is that within its Voronoi cell. A slab's gap and edges are those of the whole thin slab at its k-points, surface states and underside included, so they aren't the material's own. Those points omit Γ, so they can overstate even the slab's gap, and serve only to compare states. The dipole is the whole cell's, and is positive where its positive end is on top. Bader's charges are left out where their basins were doubtful, and on a slab with covalent bonds between like atoms, where their signs can mislead. Hirshfeld's are on another scale, and are usually several times smaller. ", "in_order": [{"state": "the surface before the step", "is": "a minimum", "stiff_vibrations_per_cm": [2154, 2203, 2222], "bonded_neighbours_Å": {"Si49": "H85 1.48, H73 1.49, Si46 2.34, Si56 2.35"}, "hirshfeld_charges_e": {"Si49": 0.12}, "gap_eV": {"r²SCAN+rVV10": 2.07, "HSE06-D3(BJ)": 2.51}, "band_edges_from_the_vacuum_eV": {"r²SCAN+rVV10": {"highest_filled": -5.32, "lowest_empty": -3.25}, "HSE06-D3(BJ)": {"highest_filled": -5.56, "lowest_empty": -3.05}}, "dipole_e_Å": -0.01}, {"state": "the arriving gas", "is": "an atom of H", "bonded_neighbours_Å": {"H87": "none"}, "hirshfeld_charges_e": {"H87": 0.0}, "moments_muB": {"molecule": 1.0, "H87": 1.0}}, {"state": "the path's start", "is": "no minimum, but the point from which DFT's free relaxation began, as the potential's search placed it", "energy_eV": -0.07, "lengths_Å": {"Si49–H87": 3.19}}, {"state": "the path's end", "is": "a minimum", "energy_eV": -1.49, "lengths_Å": {"Si49–H87": 1.48}, "stiff_vibrations_per_cm": [2144, 2181, 2204, 2227], "bonded_neighbours_Å": {"Si49": "H87 1.48, H85 1.48, H73 1.49, Si56 2.34", "H87": "Si49 1.48"}, "hirshfeld_charges_e": {"Si49": 0.2, "H87": -0.07}, "moments_muB": {"cell": 1.0, "Si46": 0.58}, "gap_eV": {"r²SCAN+rVV10": 1.15, "HSE06-D3(BJ)": 1.51}, "dipole_e_Å": -0.04, "other_bonds_since_the_reactants": "Si46–Si49 parted"}]}, "structures": {"about": "Positions in Å of the reacting groups and the atoms that hold them, with the vacuum along +z. The minima and saddles are r²SCAN+rVV10's. The slab is periodic in its plane, so two bonded atoms may be printed a cell apart.", "the path's start": "Si46 5.73 2.66 12.95; Si49 5.35 3.59 15.06; Si56 3.87 5.40 14.90; H73 4.53 2.58 15.76; H85 6.59 3.68 15.87; H87 5.38 4.33 18.16", "the path's end": "Si46 5.75 2.66 12.88; Si49 4.85 4.50 16.70; Si56 3.56 5.61 15.10; H73 3.83 4.27 17.76; H85 5.32 3.17 16.22; H87 5.97 5.25 17.30"}, "notes_on_the_results": {"doubts": ["By the path's end, Si46–Si49 parted too. The search didn't ask for that, and the energies include it."]}, "run_times": ["search for the lowest product with the learned potential PET-MAD and D3(BJ), 2 runs (86 to 87 atoms): 257 to 264 s each on 16 vCPUs (AMD EPYC).", "r²SCAN+rVV10 relaxation in VASP, with the learned potential PET-MAD choosing the steps, 2 runs (84 to 86 atoms): 442 to 458 s each on 16 vCPUs (AMD EPYC, Intel Xeon).", "r²SCAN+rVV10 single point in VASP, after a rough start in RPBE, 10 runs (84 to 87 atoms): 234 to 569 s each on 32 vCPUs (AMD EPYC).", "r²SCAN+rVV10 relaxation of a molecule in VASP, with the learned potential PET-MAD choosing the steps, 2 runs (1 to 2 atoms): 75 to 103 s each on 8 vCPUs (AMD EPYC).", "r²SCAN+rVV10 single point of a molecule in VASP, after a rough start in RPBE, 2 runs (1 to 2 atoms): 89 to 146 s each on 8 vCPUs (AMD EPYC).", "relaxations with the learned potential PET-MAD and D3(BJ) (86 atoms): 156 s on 8 vCPUs (AMD EPYC).", "search for the step's paths with the learned potential PET-MAD and D3(BJ), 2 runs (87 atoms): 500 to 643 s each on 16 vCPUs (AMD EPYC).", "starts for a second search with the learned potential PET-MAD and D3(BJ), 2 runs (87 atoms): 113 to 230 s each on 8 vCPUs (AMD EPYC).", "searches for saddles and their ends with a learned potential, and not DFT, 2 runs (87 atoms): 22 to 152 s each on one shared H100.", "r²SCAN+rVV10 relaxation in VASP, with the learned potential PET-MAD choosing the steps, 4 runs (86 to 87 atoms): 246 to 970 s each on 32 vCPUs (AMD EPYC).", "rev-vdW-DF2 single point of a molecule in VASP, after a rough start in RPBE (1 atoms): 72 s on 8 vCPUs (AMD EPYC).", "RPBE single point of a molecule in VASP, after a rough start in RPBE (1 atoms): 32 s on 8 vCPUs (Intel Xeon).", "HSE06-D3(BJ) single point of a molecule in VASP, after a rough start in RPBE (1 atoms): 55 s on 8 vCPUs (AMD EPYC).", "rev-vdW-DF2 single point in VASP, after a rough start in RPBE (86 atoms): 174 s on 16 vCPUs (AMD EPYC).", "RPBE single point in VASP, after a rough start in RPBE (86 atoms): 157 s on 16 vCPUs (AMD EPYC).", "HSE06-D3(BJ) single point in VASP, after a rough start in RPBE, 4 runs (86 to 87 atoms): 1,306 to 2,535 s each on 32 vCPUs (AMD EPYC).", "rev-vdW-DF2 single point in VASP, after a rough start in RPBE, 3 runs (87 atoms): 177 to 196 s each on 32 vCPUs (AMD EPYC, Intel Xeon).", "RPBE single point in VASP, after a rough start in RPBE, 3 runs (87 atoms): 106 to 224 s each on 32 vCPUs (AMD EPYC).", "r²SCAN+rVV10 force constants by finite differences in VASP, 5 runs (86 to 87 atoms): 3,198 to 9,002 s each on 32 vCPUs (AMD EPYC, Intel Xeon).", "r²SCAN+rVV10 force constants by finite differences in VASP (1 atoms): 307 s on 8 vCPUs (AMD EPYC).", "r²SCAN+rVV10 search for saddles and their ends in VASP, with the learned potential PET-MAD choosing the steps (87 atoms): 2,620 s on 32 vCPUs (AMD EPYC).", "search for open lines to the bond with the learned potential PET-MAD and D3(BJ) (87 atoms): 180 s on 16 vCPUs (Intel Xeon).", "r²SCAN+rVV10 search for a direct attack in VASP, with the learned potential PET-MAD choosing the steps, 5 runs (87 atoms): 2,739 to 5,744 s each on 32 vCPUs (AMD EPYC).", "first guesses at the step's saddles with the learned potential PET-MAD and D3(BJ) (87 atoms): 84 s on 16 vCPUs (Intel Xeon).", "relaxations with a learned potential, and not DFT (87 atoms): 20 s on one shared H100.", "checks of the proposed structures with the learned potential PET-MAD and D3(BJ) (87 atoms): 20 s on 8 vCPUs (AMD EPYC).", "search for an intact product with the learned potential PET-MAD and D3(BJ) (87 atoms): 378 s on 16 vCPUs (Intel Xeon)."]}